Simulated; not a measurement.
{"formula": "NaAg3TiS4", "space_group": "P-43m", "property": "Bader charges", "method": {"name": "r²SCAN, with Bader's analysis of the density", "program": "our DFT code", "known_error": "In our tests on over 100 crystals, our DFT code's and VASP's mean charges of an element differed by 0.01 e in the median, and by about 0.3 e at most, in perchlorates, where our DFT code's match a calculation with all the electrons."}, "notes": ["A Bader charge is not an oxidation state: in a salt it's usually smaller, and in an alloy it also counts how the atoms share the space.", "Our own script averages the atoms' charges, and gives any maximum of the density on a bond between two like atoms of a non-metal or metalloid to those atoms.", "The remaining notes are on the crystal's structure and ground state.", "r²SCAN puts Cu's and Ag's filled d levels too high, so such a compound's gap is typically 0.6 to 1.1 eV too narrow, and can close."], "structure": {"cell": {"a": 6.024}, "sites": [["Na", "1a", 0, 0, 0], ["Ag", "3c", 0, 0.5, 0.5], ["Ti", "1b", 0.5, 0.5, 0.5], ["S", "4e", 0.2777, 0.2777, 0.2777]], "relaxed_in": "r²SCAN", "starting_structure": "a calculated one, made by putting other elements into a structure from the Materials Project or the Crystallography Open Database and relaxing it with the learned potential PET-OMat"}, "values": {"mean_charges_e": {"Na": 0.9, "Ag": 0.37, "Ti": 1.73, "S": -0.94}, "mean_basin_volumes_Å3": {"Na": 11.7, "Ag": 23.3, "Ti": 9.9, "S": 31.7}}, "ground_state": {"method": "r²SCAN", "program": "our DFT code", "energy_above_hull_meV_per_atom": 0, "magnetic_order": "none"}, "run_times": {"this_property": ["Our DFT code, r²SCAN single point with Bader charges (9 atoms, 256 k-points): 11 s on 4 vCPUs (AMD EPYC)."]}}